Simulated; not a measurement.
{"formula": "Pt3GeBi2", "space_group": "Cmcm", "property": "plasma frequency and Fermi velocity", "method": {"name": "r²SCAN", "program": "The DFT code and BoltzTraP2 26.3.1", "known_error": "In our tests on 28 metals, its plasma frequencies missed the measured ones by 13% in the median and were mostly too high, most of all in the magnets Fe and FeSn, at 1.7 and 2.6 times the measured."}, "notes": ["BoltzTraP2 interpolated the bands from 2496 irreducible k-points. The sums over the Fermi surface are at 300 K, without spin–orbit coupling. The plasma frequency is Drude's, unscreened. All electrons are taken to have one mean free path λ, which isn't calculated. Correlations that make electrons heavier are left out."], "structure": {"cell": {"a": 12.086, "b": 7.397, "c": 5.584}, "sites": [["Pt", "4a", 0, 0, 0], ["Pt", "8e", 0.3733, 0, 0], ["Ge", "4c", 0, 0.3001, 0.25], ["Bi", "8g", 0.178, 0.8315, 0.25]], "relaxed_in": "r²SCAN", "starting_structure": "a calculated one from the Alexandria database"}, "values": {"plasma_frequency_eV": 4.2, "rms_fermi_velocity_1e5_m_per_s": 6.18, "resistivity_times_mean_free_path_1e-16_ohm_m2": 18.5, "lowest_plasma_frequency_eV": 4.12, "highest_plasma_frequency_eV": 4.28, "resistivity_times_mean_free_path_along_best_axis_1e-16_ohm_m2": 17.7, "resistivity_times_mean_free_path_along_worst_axis_1e-16_ohm_m2": 19.4}, "ground_state": {"method": "r²SCAN", "program": "dft", "energy_above_hull_meV_per_atom": 44, "magnetic_order": "none"}, "notes_on_the_results": {"notes": ["The plasma frequency is 4.28 eV along a, 4.21 along b and 4.12 along c, with a root mean square of 4.20. On their own k-mesh, these sums have 0.37 states per eV and atom at the Fermi level.", "The resistivity times λ is 17.7 × 10⁻¹⁶ Ω m² along a, 18.6 along b and 19.4 along c, with a harmonic mean of 18.5."]}, "run_times": {"this_property": ["r²SCAN single point with band energies, 11 runs (12 atoms, 192 k-points): from 8 s (bands at 60 k-points) to 38 s (bands at 963 k-points) on 16 vCPUs (AMD EPYC), summing to 5.0 min.", "BoltzTraP2, band interpolation and Boltzmann transport, 5 runs (12 atoms, 6 bands): from 5 s (60 irreducible k-points) to 35 s (2,496 irreducible k-points) on 4 vCPUs (Intel Xeon), summing to 62 s.", "Together these used 84 vCPU-minutes."]}}